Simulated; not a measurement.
{"formula": "Sr3Ti2O6", "space_group": "Immm", "property": "band gap", "method": {"name": "HSE06, without phonons or spin–orbit coupling", "program": "dft", "known_error": "In our tests HSE06 left no gap in two magnets that are measured to have one of about 1 eV or more."}, "notes": ["The calculation keeps the crystal's symmetry, so it could miss a gap that needs orbitals or charges to order, or atoms to pair.", "The remaining notes are on the crystal's structure and ground state.", "r²SCAN+U can choose the wrong magnetic order, or give one to a crystal that really has none.", "A U can give moments to a compound with one d electron that really has none, as it does the metal SrVO₃, and VO₂, whose ions really pair.", "With a U, an order of the d orbitals can distort a crystal far more than it really does."], "caution": "Some of these results are doubtful; see the notes after them.", "structure": {"cell": {"a": 3.866, "b": 3.98, "c": 20.189}, "sites": [["Sr", "2a", 0, 0, 0], ["Sr", "4i", 0, 0, 0.1837], ["Ti", "4i", 0, 0, 0.4026], ["O", "4i", 0, 0, 0.3052], ["O", "4j", 0.5, 0, 0.0927], ["O", "4j", 0.5, 0, 0.4158]], "relaxed_in": "r²SCAN+U (U = 1.4 eV on Ti)", "starting_structure": "a calculated one from the Alexandria database"}, "values": {"band_gap_eV": 0.0, "sizes_of_the_largest_moments_within_atomic_spheres_μB": {"Ti": 0.42}}, "ground_state": {"method": "r²SCAN+U", "program": "dft", "energy_above_hull_meV_per_atom": 64, "band_gap_eV": 0.0, "magnetic_order": "antiferromagnetic"}, "notes_on_the_results": {"notes": ["HSE06's state is the lower of two that were found with the d or f orbitals filled differently, by 13 meV per atom.", "The remaining notes are on the crystal's structure and ground state.", "The crystal's relaxation began in space group I4/mmm with 11 atoms in the primitive cell, and didn't keep that symmetry.", "The lowest calculated mixture of competing phases rests on the fitted energy of Ti, with which that metal's compounds are usually off by 0.1 eV for each of its atoms, and seldom by over 0.3. Alloys and other metal-rich compounds of Ti are left out in r²SCAN+U, and one of them might lower the mixture.", "Against the structure on which the magnetic orders were first compared, the lowest one's relaxation strains the crystal by up to 1.7% and shifts atoms by up to 0.10 Å.", "The crystal comes out as a metal with its U, which suits insulators: a U favours moments, and an order of charges or orbitals that would open a gap can be missed."]}, "run_times": {"this_property": ["HSE06 single point with band energies (22 atoms, 64 k-points, bands at 7 k-points, spin-polarised): 30 min on 16 vCPUs (AMD EPYC).", "HSE06 single point with band energies (22 atoms, 64 k-points, bands at 7 k-points, spin-polarised): 6.4 min on 32 vCPUs (AMD EPYC).", "PBEsol+U single point, 2 runs (22 atoms, 10 k-points, spin-polarised): 9 to 11 s each on 4 vCPUs (AMD EPYC).", "PBEsol+U search for the lowest filling of the orbitals (22 atoms, 10 k-points, spin-polarised, light settings): 2.1 min on 4 vCPUs (AMD EPYC).", "Together these used 12 vCPU-hours."]}}